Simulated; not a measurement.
{"title": "The residual resistivity of Ru (hcp) with Ag on sites of Ru, 12.0 for each 100 of all its sites", "composition, at.%": {"Ru": 88.0, "Ag": 12.0}, "the perfect crystal": "Ru (hcp), P6_3/mmc (194)", "series": ["The residual resistivity of Ru (hcp) with Ag on sites of Ru", "The residual resistivity of Ru (hcp) with defects, about 12 for each 100 of all the crystal's sites", "The residual resistivity of metals with Ag on sites of the host, about 12 for each 100 of all the crystal's sites"], "method": "The Kubo–Greenwood formula, summed by our own script on the levels and velocities of plane-wave PAW DFT in VASP 6.6.1, in r²SCAN, PBEsol and LDA, all on structures that PBEsol relaxed at 400 eV on 2×2×2 k-points. Each method has one self-consistent run on each cell, on 8 other inequivalent k-points, at 400 eV, with a Gaussian smearing of 0.1 eV and the PBE PAW datasets Ru and Ag. The runs have no spin, and no moments were tried. A periodic cell conducts perfectly by itself, so each one's conductivity, as a mean over directions, was summed with an added scattering rate η of 0.1 to 0.5 eV (a Lorentzian's half width), and fitted to 1/(ρ + aη) + cη. The result is the cells' mean ρ, and the extrapolation is our own. The atoms are at rest, so it leaves out phonons, as well as grain boundaries, surfaces, spin–orbit coupling and localisation beyond the cell.", "structures found by": "Three supercells of different shapes each had 192 Ru sites. In each, 23 random Ru atoms were replaced by Ag. Each cell was shaken and relaxed on the learned potential PET-MAD, and PBEsol then relaxed its atoms and its cell. The disorder is frozen in, and wasn't annealed. We didn't calculate whether the crystal would hold so much, or would hold it in this form, so a real film may instead have other defects, clusters or a second phase.", "our tests": "We compared about 680 of our results with about 3 defects for each 100 sites, in PBEsol, with the dilute limit by another method and program, which they needn't match exactly. In hosts with ample carriers, about 530 defects with no spin gave a median of 0.99 times that limit, with four fifths between 0.78 and 1.22 times, and all between 0.3 and 2.5. Another 70 weak scatterers, whose limit is under 5 µΩ·cm, gave 0.8 to 2.3 times, and 34 that were run with spin 0.2 to 1.9. In semimetals and other hosts with few carriers, 46 gave 0.1 to 3.3 times. That leaves out the cases that we call unresolved and ten whose guests lay in another place, and no larger amount was compared. The functionals share these errors, so their spread is no bound on them.", "lab check": "This method narrowly passed its lab check on crystals. r²SCAN (or PBEsol, for three with moments) was off by a factor of 1.32 on average, where our limit for passing is 1.35, against the measured residual resistivities of 21 crystals with 2 to 26% of vacancies or solutes. It gave 0.6 to 1.3 times the measured value, but 3.5 times for one nitride whose perfect crystal is unstable. It put in the right order all ten pairs that differ only in amount, and whose measured values differ by over 20%. None had interstitials or exchanged atoms, and none was of NiAl, TiN, Ru, Mo, Rh or Ir.", "results": {"r²SCAN": {"the residual resistivity, in µΩ·cm": 48.6, "the same from each cell alone, µΩ·cm": [46.6, 48.7, 50.4], "the same from η of 0.2 to 0.6 eV, µΩ·cm": 49.4, "the same for the perfect crystal, which should give zero, µΩ·cm": 0.3, "states at the Fermi level, per eV and atom": 0.84, "the perfect crystal's states there": 0.83}, "PBEsol": {"the residual resistivity, in µΩ·cm": 49.0, "the same from each cell alone, µΩ·cm": [48.4, 48.5, 50.1], "the same from η of 0.2 to 0.6 eV, µΩ·cm": 49.8, "the same for the perfect crystal, which should give zero, µΩ·cm": 0.3, "states at the Fermi level, per eV and atom": 0.88, "the perfect crystal's states there": 0.85}, "LDA": {"the residual resistivity, in µΩ·cm": 48.2, "the same from each cell alone, µΩ·cm": [47.4, 47.8, 49.6], "the same from η of 0.2 to 0.6 eV, µΩ·cm": 49.0, "the same for the perfect crystal, which should give zero, µΩ·cm": 0.3, "states at the Fermi level, per eV and atom": 0.88, "the perfect crystal's states there": 0.86}}, "the methods' range, as % of their mean": 2, "the resistivity over the number of defects for each 100 of all the sites, µΩ·cm": {"r²SCAN": 4.1, "PBEsol": 4.1, "LDA": 4.0}, "each element's rough share of the states at the Fermi level within the atoms' spheres, in r²SCAN, %": {"Ru": 95, "Ag": 5}, "the relaxed cells, in PBEsol": {"density, g/cm³": 12.5, "the perfect crystal's density, g/cm³": 12.7, "swelling over the perfect crystal with as many sites, % by volume (unsure by 0.5 points or more)": 2.6, "the largest principal strain of any cell against the perfect crystal, at equal volumes, % (unsure by up to 2 points)": 0.6, "rms move of the atoms from their sites, Å": 0.06, "shortest and typical distance from an atom of the first element to the nearest of the second, Å": {"Ag–Ag": [2.65, 2.68], "Ag–Ru": [2.6, 2.67], "Ru–Ru": [2.5, 2.58]}}, "the first cell": {"vectors, Å": [[5.419, -9.363, -8.588], [10.827, -0.009, 8.591], [-5.401, -9.349, 8.585]], "atoms, Å": [["Ru", 1.39, -14.84, 1.06], ["Ru", 2.71, -15.54, 3.1], ["Ru", 1.39, -13.26, 3.27], ["Ru", 0.02, -12.47, 5.36], ["Ru", 1.35, -13.23, 7.53], ["Ru", -1.33, -10.13, 5.36], ["Ru", 0.0, -10.91, 7.5], ["Ru", -2.7, -7.81, 5.36], ["Ru", -1.34, -8.59, 7.5], ["Ru", 2.75, -17.14, 1.0], ["Ru", 4.14, -17.94, 3.13], ["Ru", 5.41, -15.55, 7.56], ["Ru", 2.73, -12.5, 1.01], ["Ru", 4.02, -13.24, 3.09], ["Ru", 2.63, -12.48, 5.4], ["Ru", 4.05, -13.25, 7.63], ["Ru", 1.36, -10.09, 1.14], ["Ru", 2.65, -10.99, 3.21], ["Ru", 1.33, -10.14, 5.37], ["Ru", 2.71, -10.89, 7.57], ["Ru", 1.34, -10.17, 9.67], ["Ru", 2.78, -10.88, 11.74], ["Ru", 0.01, -7.8, 1.06], ["Ru", 1.33, -8.57, 3.23], ["Ru", 0.0, -7.79, 5.35], ["Ru", 1.33, -8.6, 7.45], ["Ru", -0.02, -7.78, 9.62], ["Ru", 1.32, -8.57, 11.73], ["Ru", -1.36, -5.47, 5.36], ["Ru", 0.02, -6.24, 7.5], ["Ru", 4.07, -14.82, 1.04], ["Ru", 5.43, -15.62, 3.16], ["Ru", 2.73, -12.47, -3.24], ["Ru", 4.07, -13.24, -1.11], ["Ru", 6.78, -14.82, 5.38], ["Ru", 8.14, -15.54, 7.62], ["Ru", 5.42, -12.53, 1.05], ["Ru", 6.75, -13.28, 3.25], ["Ru", 6.8, -13.27, 7.6], ["Ru", 5.45, -12.47, 9.69], ["Ru", 6.78, -13.26, 11.82], ["Ru", 4.07, -10.14, -3.22], ["Ru", 5.41, -10.99, -1.15], ["Ru", 5.52, -10.98, 3.15], ["Ru", 5.47, -10.89, 7.62], ["Ru", 4.11, -10.16, 9.65], ["Ru", 5.44, -10.91, 11.8], ["Ru", 2.71, -7.79, -3.22], ["Ru", 4.0, -8.56, -1.12], ["Ru", 2.67, -7.74, 1.03], ["Ru", 2.67, -7.76, 5.44], ["Ru", 4.09, -8.61, 7.48], ["Ru", 4.11, -8.62, 11.81], ["Ru", 9.57, -17.97, 7.56], ["Ru", 1.35, -5.49, 1.11], ["Ru", 2.64, -6.2, 3.23], ["Ru", 1.34, -5.47, 5.35], ["Ru", 2.65, -6.18, 7.45], ["Ru", 6.74, -14.81, 1.07], ["Ru", 8.09, -15.58, 3.15], ["Ru", -0.02, -3.11, 1.12], ["Ru", 1.36, -3.91, 3.19], ["Ru", 5.41, -12.49, -3.25], ["Ru", 6.74, -13.28, -1.16], ["Ru", 9.48, -14.84, 9.69], ["Ru", -0.01, -15.54, 3.21], ["Ru", 8.13, -12.45, 5.36], ["Ru", 9.42, -13.31, 7.53], ["Ru", 8.11, -12.48, 9.68], ["Ru", -1.35, -13.27, 3.27], ["Ru", 6.8, -10.11, 1.12], ["Ru", 8.08, -10.9, 3.29], ["Ru", 6.85, -10.11, 5.4], ["Ru", 8.08, -10.93, 7.55], ["Ru", 6.8, -10.14, 9.7], ["Ru", 8.14, -10.91, 11.81], ["Ru", 6.77, -10.14, 13.96], ["Ru", -2.66, -10.88, 7.48], ["Ru", 5.33, -7.76, -3.25], ["Ru", 5.43, -7.75, 1.0], ["Ru", 6.83, -8.61, 3.23], ["Ru", 5.49, -7.78, 5.44], ["Ru", 6.82, -8.63, 7.54], ["Ru", 5.48, -7.82, 9.72], ["Ru", 6.8, -8.6, 11.82], ["Ru", 5.5, -7.85, 13.96], ["Ru", -4.04, -8.57, 7.54], ["Ru", 4.05, -5.45, -3.2], ["Ru", 5.39, -6.2, -1.09], ["Ru", 4.04, -5.44, 1.01], ["Ru", 4.05, -5.45, 5.34], ["Ru", 4.06, -5.49, 9.74], ["Ru", 5.46, -6.26, 11.75], ["Ru", 10.86, -15.62, 7.58], ["Ru", -2.68, -12.47, 5.32], ["Ru", 4.09, -3.89, -1.09], ["Ru", 2.73, -3.11, 1.1], ["Ru", 3.99, -3.86, 3.21], ["Ru", 2.69, -3.13, 5.35], ["Ru", 3.98, -3.91, 7.42], ["Ru", 9.46, -13.32, 3.3], ["Ru", 1.37, -0.82, 1.0], ["Ru", 2.72, -1.61, 3.21], ["Ru", 6.75, -10.23, -3.26], ["Ru", 8.1, -10.96, -1.14], ["Ru", 0.01, -17.15, 1.03], ["Ru", 10.84, -12.47, 5.38], ["Ru", 1.4, -13.33, -1.15], ["Ru", 9.43, -10.01, 1.07], ["Ru", 9.47, -10.12, 5.37], ["Ru", 9.47, -10.1, 9.73], ["Ru", -0.01, -10.9, 3.26], ["Ru", 9.46, -8.51, -1.04], ["Ru", 8.14, -7.78, 1.14], ["Ru", 9.45, -8.52, 3.26], ["Ru", 8.13, -7.81, 5.4], ["Ru", 9.48, -8.54, 7.54], ["Ru", 8.13, -7.8, 9.68], ["Ru", -1.33, -8.56, 3.23], ["Ru", 1.29, -14.75, 5.37], ["Ru", 8.14, -6.2, -0.97], ["Ru", 6.76, -5.46, 0.97], ["Ru", 8.2, -6.26, 3.26], ["Ru", 6.81, -5.51, 5.43], ["Ru", 8.17, -6.26, 7.53], ["Ru", 6.85, -5.5, 9.73], ["Ru", 8.13, -6.25, 11.82], ["Ru", 12.24, -14.87, 5.37], ["Ru", 2.71, -15.6, -1.09], ["Ru", 5.39, -3.11, 1.01], ["Ru", 5.35, -3.17, 5.36], ["Ru", 6.84, -3.9, 7.44], ["Ru", 12.23, -13.33, 3.3], ["Ru", -1.35, -10.14, 9.64], ["Ru", 5.37, -1.54, 3.17], ["Ru", 9.42, -10.15, -3.28], ["Ru", 12.2, -10.15, 5.38], ["Ru", 2.74, -10.94, -1.14], ["Ru", 10.8, -7.81, 1.16], ["Ru", 12.22, -8.54, 3.24], ["Ru", 10.84, -7.82, 5.38], ["Ru", 1.39, -8.53, -1.08], ["Ru", 9.48, -5.45, 1.12], ["Ru", 10.82, -6.25, 3.23], ["Ru", 9.5, -5.43, 5.39], ["Ru", 10.8, -6.29, 7.52], ["Ru", 9.49, -5.46, 9.67], ["Ru", 0.02, -6.25, 3.22], ["Ru", 2.72, -12.46, 9.62], ["Ru", 9.52, -3.9, 3.22], ["Ru", 8.19, -3.15, 5.42], ["Ru", 9.45, -3.91, 7.54], ["Ru", 8.18, -3.15, 9.69], ["Ru", -1.35, -3.9, 3.24], ["Ru", 8.24, -1.62, 7.59], ["Ru", 12.27, -10.12, 1.13], ["Ru", 13.59, -10.94, 3.21], ["Ru", 5.38, -17.15, 5.3], ["Ru", 13.56, -7.8, 1.13], ["Ru", 4.02, -8.58, -5.36], ["Ru", 6.79, -14.82, 9.69], ["Ru", 13.55, -6.26, 3.23], ["Ru", 12.17, -5.49, 5.32], ["Ru", 2.73, -6.27, -1.09], ["Ru", 10.83, -3.11, 5.31], ["Ru", 4.16, -10.19, 13.97], ["Ru", 10.82, -1.55, 7.53], ["Ru", 14.93, -10.14, 1.11], ["Ru", 5.38, -10.96, -5.36], ["Ag", 0.02, -12.48, 1.08], ["Ag", 4.06, -14.79, 5.35], ["Ag", 5.4, -12.48, 5.41], ["Ag", 4.08, -10.13, 1.05], ["Ag", 4.08, -10.16, 5.34], ["Ag", 4.06, -8.56, 3.22], ["Ag", 2.73, -7.82, 9.61], ["Ag", 8.15, -17.18, 5.35], ["Ag", 6.75, -8.6, -1.11], ["Ag", 5.42, -6.23, 3.21], ["Ag", 5.4, -6.22, 7.57], ["Ag", 9.51, -14.88, 5.39], ["Ag", 8.14, -12.46, 1.09], ["Ag", 6.76, -8.6, -5.4], ["Ag", 10.82, -10.92, 3.21], ["Ag", 10.83, -10.92, 7.53], ["Ag", 8.09, -7.77, -3.26], ["Ag", 6.79, -3.88, 3.22], ["Ag", 10.86, -12.53, 1.07], ["Ag", 10.83, -10.92, -1.05], ["Ag", 6.78, -0.83, 5.35], ["Ag", 12.19, -8.57, -1.05], ["Ag", 1.35, -3.91, -1.08]]}, "run_times": ["relaxations with the learned potential PET-MAD, and not DFT, 4 runs (192 atoms): 30 to 36 s each on 4 vCPUs (AMD EPYC).", "PBEsol relaxation, in VASP, 4 runs (192 atoms): 1,174 to 2,621 s each on 32 vCPUs (AMD EPYC).", "r²SCAN single point with optical matrix elements, in VASP, 6 runs (192 atoms): 1,785 to 5,528 s each on 32 vCPUs (AMD EPYC, Intel Xeon).", "PBEsol single point with optical matrix elements, in VASP, 6 runs (192 atoms): 1,512 to 4,236 s each on 32 vCPUs (AMD EPYC, Intel Xeon).", "LDA single point with optical matrix elements, in VASP, 6 runs (192 atoms): 1,938 to 3,692 s each on 32 vCPUs (AMD EPYC, Intel Xeon)."]}